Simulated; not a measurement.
{"formula": "Lu2CoAl3", "space_group": "P6_3/mmc", "property": "electric field gradients and quadrupole couplings", "method": {"name": "r²SCAN", "program": "dft", "known_error": "In our tests on 74 crystals, none a known magnet or with a U, 83 quadrupole couplings lay typically 10% from the measured ones, but small ones can be far off, and in four salts with nearly degenerate d orbitals Fe's Mössbauer splittings were mostly 1.6 to 3 times too large."}, "notes": ["The gradients are for atoms at rest. Vzz is the tensor's principal value of largest size. A coupling is the size of eQVzz/h, for the isotope's tabulated quadrupole moment Q (Stone, IAEA, INDC(NDS)-0833, 2021).", "Spin–orbit coupling is left out, which can move the gradients at and beside Lu. In our tests it moved some heavy elements' by next to nothing, and Bi's in Bi₂Se₃ by over half.", "The remaining notes are on the crystal's structure and ground state.", "r²SCAN can give a metal moments that are too large, or that the real one lacks, and can choose the wrong order."], "caution": "Some of these results are doubtful; see the notes after them.", "structure": {"cell": {"a": 5.376, "c": 8.494}, "sites": [["Lu", "4f", "1/3", "2/3", 0.0576], ["Co", "2a", 0, 0, 0], ["Al", "6h", 0.8361, 0.6722, 0.25]], "relaxed_in": "r²SCAN", "starting_structure": "a calculated one from the Materials Project"}, "values": {"sites": {"Lu": {"Vzz_1e21_V_per_m2": 6.97, "asymmetry": 0.06, "isotope": "175Lu", "quadrupole_coupling_size_MHz": 588, "highest_NQR_line_MHz": 126}, "Co": {"Vzz_1e21_V_per_m2": -2.0, "asymmetry": 0.93, "isotope": "59Co", "quadrupole_coupling_size_MHz": 20.3, "highest_NQR_line_MHz": 3.94}, "Al": {"Vzz_1e21_V_per_m2": -1.63, "asymmetry": 0.26, "Vzz_axis": "along c", "isotope": "27Al", "quadrupole_coupling_size_MHz": 5.78, "highest_NQR_line_MHz": 1.71}}}, "ground_state": {"method": "r²SCAN", "program": "dft", "energy_above_hull_meV_per_atom": 0, "magnetic_order": "antiferromagnetic"}, "notes_on_the_results": {"notes": ["By Löwdin's projections, Al's p orbital along the axis of Vzz holds 0.95 electrons, and the two across it 0.76 each on average. These counts move charge from anions to cations, so they compare only between sites with like neighbours, and to about 0.03 electron. In our tests an imbalance of under 0.2 electron followed the gradient poorly.", "At Lu and Co, a coarser mesh of k-points may change the gradient by up to a quarter, or by 0.04 × 10²¹ V/m² where it is small.", "The gradients are those of the magnetic state, whose order, uneven filling of the orbitals or slight distortion can give a site a gradient or an asymmetry that the structure's symmetry forbids. Where it makes a site's atoms differ, the largest is given. Vzz runs from −1.63 to −1.55 at Al. An NQR line leaves out the hyperfine field of that order, which would split it.", "Where the asymmetry is near 1, Vzz's sign and axis say little.", "The remaining notes are on the crystal's structure and ground state.", "Learned potentials relaxed some other structures of this formula and put them higher, and DFT didn't calculate them, so one may still be lower.", "A non-collinear magnetic order, of which none was calculated, is likely to be lower.", "In its magnetic order, a distortion strains the crystal by up to 0.2%, which is averaged out in the structure that is given."]}, "run_times": {"this_property": ["r²SCAN single point with electric field gradients, 2 runs (24 atoms, spin-polarised): 58 s (224 k-points) and 1.7 min (450 k-points) on 16 vCPUs (AMD EPYC).", "r²SCAN single point (24 atoms, 300 k-points, spin-polarised): 93 s on 16 vCPUs (AMD EPYC).", "Together these used 67 vCPU-minutes."]}}